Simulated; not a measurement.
{"formula": "FeNi3Pd12", "space_group": "P4/mmm", "property": "electric field gradients and quadrupole couplings", "method": {"name": "r²SCAN", "program": "our DFT code", "known_error": "In our tests on 74 crystals, none a known magnet or with a U, 83 quadrupole couplings lay typically 10% from the measured ones, but small ones can be far off, and in four salts with nearly degenerate d orbitals Fe's Mössbauer splittings were mostly 1.6 to 3 times too large."}, "notes": ["The gradients are for atoms at rest. Vzz is the tensor's principal value of largest size. A coupling is the size of eQVzz/h, for the isotope's tabulated quadrupole moment Q (Stone, IAEA, INDC(NDS)-0833, 2021). A site's number counts its element's sites in the structure's order.", "The gradients are those of the magnetic state, whose order, uneven filling of the orbitals or slight distortion can give a site a gradient or an asymmetry that the structure's symmetry forbids. Where it makes a site's atoms differ, the largest is given. An NQR line leaves out the hyperfine field of that order, which would split it.", "The remaining notes are on the crystal's structure and ground state.", "r²SCAN puts the magnetic metals Cr, Fe and Co too low in energy beside many of their compounds, so one that has been made can seem unstable, most of all where that element is among its competing phases.", "r²SCAN can give a metal moments that are too large, or that the real one lacks, and can choose the wrong order."], "caution": "Some of these results are doubtful; see the notes after them.", "structure": {"cell": {"a": 3.836, "c": 15.335}, "sites": [["Fe", "1a", 0, 0, 0], ["Ni", "1b", 0, 0, 0.5], ["Ni", "2g", 0, 0, 0.2519], ["Pd", "1c", 0.5, 0.5, 0], ["Pd", "1d", 0.5, 0.5, 0.5], ["Pd", "2h", 0.5, 0.5, 0.2506], ["Pd", "4i", 0, 0.5, 0.1251], ["Pd", "4i", 0, 0.5, 0.3758]], "relaxed_in": "r²SCAN", "starting_structure": "a calculated one from the Alexandria database"}, "values": {"sites": {"Fe": {"Vzz_1e21_V_per_m2": -1.28, "asymmetry": 0.0}, "Ni1": {"Vzz_1e21_V_per_m2": 1.21, "asymmetry": 0.0, "Vzz_axis": "along c", "isotope": "61Ni", "quadrupole_coupling_size_MHz": 4.75, "highest_NQR_line_MHz": 2.38}, "Ni2": {"Vzz_1e21_V_per_m2": -4.59, "asymmetry": 0.0, "Vzz_axis": "along c", "isotope": "61Ni", "quadrupole_coupling_size_MHz": 18.0, "highest_NQR_line_MHz": 8.99}, "Pd1": {"Vzz_1e21_V_per_m2": -3.05, "asymmetry": 0.0, "isotope": "105Pd", "quadrupole_coupling_size_MHz": 48.7, "highest_NQR_line_MHz": 14.6}, "Pd2": {"Vzz_1e21_V_per_m2": -1.01, "asymmetry": 0.0, "isotope": "105Pd", "quadrupole_coupling_size_MHz": 16.1, "highest_NQR_line_MHz": 4.84}, "Pd3": {"Vzz_1e21_V_per_m2": -1.49, "asymmetry": 0.0, "isotope": "105Pd", "quadrupole_coupling_size_MHz": 23.7, "highest_NQR_line_MHz": 7.12}, "Pd4": {"Vzz_1e21_V_per_m2": -1.65, "asymmetry": 0.33, "isotope": "105Pd", "quadrupole_coupling_size_MHz": 26.3, "highest_NQR_line_MHz": 7.72}, "Pd5": {"Vzz_1e21_V_per_m2": -1.02, "asymmetry": 0.04, "isotope": "105Pd", "quadrupole_coupling_size_MHz": 16.2, "highest_NQR_line_MHz": 4.86}}}, "ground_state": {"method": "r²SCAN", "program": "our DFT code", "energy_above_hull_meV_per_atom": 51, "magnetic_order": "ferromagnetic"}, "notes_on_the_results": {"notes": ["At Ni1, a coarser mesh of k-points changes the gradient by 21%.", "By Löwdin's projections, Ni1's d orbitals hold 8.69 electrons, and dxy + dx²−y² − (dxz + dyz)/2 − dz² is +0.04, with z along the axis of Vzz; Ni2's d orbitals hold 8.72 electrons, and dxy + dx²−y² − (dxz + dyz)/2 − dz² is −0.15, with z along the axis of Vzz. These counts move charge from anions to cations, so they compare only between sites with like neighbours, and to about 0.03 electron. A positive imbalance makes Vzz more positive, but uneven p orbitals, which aren't counted, often outweigh it.", "The gradient at Pd1, Pd2, Pd3, Pd4 and Pd5 is what is left of large parts that cancel. In our repeats of gradients over 0.3 × 10²¹ V/m² that passed our other checks, our DFT code's and VASP's sizes differed by over a quarter at 3 of 36 sites of Pd and 12 of 55 of Pt.", "The gradient at Ni1 and Ni2 is less sure than the known error says. In our repeats of gradients over 0.3 × 10²¹ V/m² that passed our other checks, our DFT code's and VASP's sizes differed by over a quarter at 17 of 48 sites of Ni and 12 of 44 of Ir, against 4% of all others.", "At Fe, Pd1, Pd2, Pd3, Pd4 and Pd5, a coarser mesh of k-points may change the gradient by up to a quarter, or by 0.04 × 10²¹ V/m² where it is small."]}, "run_times": {"this_property": ["Our DFT code, r²SCAN single point with electric field gradients, 2 runs (16 atoms, spin-polarised): 81 s (392 k-points) and 3.4 min (864 k-points) on 16 vCPUs (Intel Xeon).", "Our DFT code, r²SCAN single point (16 atoms, 864 k-points, spin-polarised): 2.0 min on 16 vCPUs (AMD EPYC).", "Together these used 1.8 vCPU-hours."]}}